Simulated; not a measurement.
{"material": "amorphous Mo₆₄Si₂₀Au₁₆", "family": "amorphous metals", "design": {"base": "Mo", "second": "Au", "second_percent": 16, "third": "Si", "third_percent": 20, "fourth": null, "fourth_percent": 0}, "nominal_atomic_percent": {"Au": 16.0, "Mo": 64.0, "Si": 20.0}, "method": "One cell of this glass, which learned potentials quenched from the melt and DFT then relaxed. One cell's values scatter about the glass's. So fast a quench leaves more disorder than a real glass has, and the composition may really crystallise or unmix. VASP then calculated the cells in r²SCAN at one k-point, without spin. A cell counts as relaxed if no force is over 0.15 eV/Å. For the moduli, our DFT code relaxed the atoms of this cell further, to a tolerance of 0.01 eV/Å, in r²SCAN at one k-point, at VASP's volume and with spin treated as in VASP. No atom moved by more than 0.04 Å. Our DFT code then relaxed the atoms again under each of six strains, at ±1%. A cell gives no moduli if an atom then moves by over 0.15 Å. One k-point is coarse for a metal, so a finer mesh could move the moduli either way. The moduli are Voigt's averages, an upper bound. Neighbours are counted within the mean of their solid-angle shells, and their means are over the atoms. The mean bond length averages each kind of bond's median. The formation energy is from the elements' crystals and molecules, whose runs had their own cutoff and k-meshes, with no correction.", "check_against_measurements": {"summary": "Against measurements on amorphous metals, this method's mean error, and its root-mean-square error in a change, were: density 3% high and 9% (31 cases); Young's modulus 9% low and 17% (58 cases, and 2 with no value). Over amorphous materials of all sorts, they were 1% high and 2% for 50 bond lengths, and 1% high and 13% for 53 coordination numbers. No formation energy or thermal conductivity was compared. Magnetisations were compared almost only for alloys rich in Fe, Co and Ni. The spins start parallel, so a dilute alloy can keep a moment here and really be no ferromagnet, as Co₄₅Y₅₅ did, with 0.12 T. Moduli for which DFT relaxed the atoms under strain, as here, weren't compared with measurements. In those that were, a learned potential proposed how the atoms shift, which relaxes them less fully, and so gives stiffer values. So this record's method is probably further below measured moduli, on average, than that comparison shows.", "properties": {"density": {"bar": "missed, with an error in a change of 9%, against a bar of 5.5% and 80% for predicting no change", "least_change_taken_as_resolved": "10%"}, "Young's modulus": {"bar": "unchecked", "least_change_taken_as_resolved": "22%"}}}, "atoms_in_the_cell": {"Au": 16, "Mo": 64, "Si": 20}, "density_g_per_cm3": 10.324, "youngs_modulus_gpa": 111.256, "mean_coordination": 12.14, "mean_bond_length_angstrom": 2.825, "formation_energy_ev_per_atom": 0.079, "bulk_modulus_gpa": 197.736, "shear_modulus_gpa": 39.558, "failures": [], "structure_from_the_learned_potential": {"cubic_cell_side_angstrom": 11.669, "positions_angstrom": {"Au": [[8.16, 4.792, 3.361], [9.272, 3.969, 1.081], [3.452, 1.56, 6.979], [4.692, 4.245, 10.443], [10.429, 7.433, 2.375], [1.034, 5.919, 2.013], [7.237, 7.088, 1.824], [2.571, 4.029, 8.042], [3.424, 4.162, 2.083], [4.338, 6.44, 8.872], [2.404, 3.164, 4.919], [6.805, 2.696, 4.802], [6.391, 4.291, 1.108], [4.411, 6.43, 0.862], [5.388, 3.362, 7.68], [2.179, 5.224, 11.135]], "Mo": [[0.111, 4.587, 9.091], [0.49, 2.138, 6.798], [4.947, 9.168, 0.674], [0.898, 3.145, 2.231], [11.555, 7.047, 11.011], [2.985, 8.165, 10.911], [7.498, 3.905, 9.738], [8.599, 7.617, 9.449], [9.604, 6.444, 5.041], [8.633, 10.589, 6.268], [10.366, 10.155, 1.339], [4.946, 11.441, 8.666], [10.044, 2.403, 10.564], [8.131, 8.037, 6.706], [0.19, 4.803, 6.358], [3.164, 11.098, 0.553], [0.441, 7.095, 4.678], [2.381, 6.459, 6.606], [6.063, 9.667, 4.914], [10.678, 1.464, 1.278], [10.046, 2.972, 8.137], [5.403, 5.352, 3.774], [6.758, 6.443, 10.777], [3.091, 1.336, 9.946], [2.96, 8.597, 4.927], [8.721, 9.16, 3.676], [9.599, 3.729, 5.427], [1.092, 9.183, 6.58], [1.561, 6.84, 9.015], [0.991, 11.511, 2.121], [9.098, 5.39, 7.664], [0.738, 9.292, 9.246], [4.388, 2.057, 0.468], [0.613, 9.397, 3.531], [5.454, 0.292, 1.88], [3.381, 8.865, 8.022], [5.091, 7.43, 6.145], [6.971, 5.289, 5.957], [5.656, 8.707, 9.837], [7.711, 9.393, 0.094], [11.075, 7.096, 7.53], [7.848, 1.182, 8.906], [0.285, 0.05, 10.901], [8.239, 11.598, 1.729], [4.693, 0.805, 4.554], [3.871, 10.623, 6.26], [7.386, 0.09, 4.093], [2.961, 5.957, 4.159], [9.623, 5.276, 10.284], [4.798, 7.864, 3.198], [6.43, 0.451, 6.627], [7.551, 1.973, 0.117], [2.371, 8.333, 1.999], [9.239, 1.323, 5.987], [7.845, 10.272, 9.029], [10.216, 9.411, 10.574], [1.631, 11.518, 8.022], [6.249, 11.417, 11.062], [11.543, 1.999, 4.2], [10.329, 11.309, 3.831], [1.771, 0.034, 4.935], [10.4, 0.166, 8.608], [3.635, 10.384, 3.205], [2.901, 1.502, 2.729]], "Si": [[9.088, 1.909, 3.32], [0.641, 1.987, 9.314], [11.61, 4.223, 0.07], [5.328, 2.7, 2.849], [6.73, 6.446, 8.211], [7.102, 7.28, 4.412], [1.741, 1.705, 0.397], [5.655, 1.986, 9.907], [4.358, 4.926, 6.066], [2.958, 10.449, 9.896], [6.046, 9.556, 7.387], [9.111, 0.009, 10.992], [11.287, 11.418, 6.245], [6.571, 9.758, 2.47], [10.062, 9.351, 8.016], [0.956, 9.449, 0.2], [9.185, 7.295, 0.273], [11.277, 4.767, 3.802], [7.733, 3.11, 7.155], [10.428, 8.848, 5.516]]}}, "structure_relaxed_by_dft": {"cubic_cell_side_angstrom": 11.659, "positions_angstrom": {"Au": [[8.169, 4.933, 3.381], [9.526, 3.565, 1.585], [3.219, 1.566, 6.917], [4.504, 4.211, 10.338], [10.346, 7.256, 2.473], [1.059, 5.95, 2.158], [7.283, 7.051, 1.787], [2.221, 3.931, 8.484], [3.385, 4.213, 1.985], [4.341, 6.458, 8.877], [2.367, 3.29, 4.873], [6.912, 2.723, 4.708], [6.522, 4.266, 0.951], [4.465, 6.437, 0.785], [5.373, 3.016, 7.454], [2.128, 5.305, 11.198]], "Mo": [[11.285, 5.025, 9.541], [0.416, 2.21, 6.729], [4.928, 9.294, 0.62], [0.825, 3.057, 2.165], [11.557, 7.132, 11.129], [2.977, 8.174, 10.825], [7.23, 4.362, 9.374], [8.588, 7.527, 9.391], [9.69, 6.371, 5.12], [8.624, 10.572, 6.203], [10.361, 9.938, 1.284], [5.031, 11.593, 8.61], [10.246, 2.38, 10.757], [8.146, 8.002, 6.655], [0.153, 4.866, 6.78], [3.13, 11.12, 0.468], [0.518, 7.01, 4.86], [2.42, 6.345, 6.636], [6.062, 9.635, 4.877], [10.658, 1.046, 1.338], [10.031, 3.022, 8.281], [5.405, 5.276, 3.839], [6.679, 6.61, 10.788], [3.021, 1.345, 9.873], [3.019, 8.601, 4.844], [8.651, 9.126, 3.62], [9.673, 3.794, 5.415], [1.115, 9.207, 6.445], [1.575, 6.838, 8.967], [1.103, 11.343, 2.156], [9.1, 5.397, 7.742], [0.837, 9.276, 9.222], [4.274, 2.057, 0.415], [0.598, 9.155, 3.37], [5.37, 0.332, 1.841], [3.339, 8.82, 7.911], [5.088, 7.397, 6.065], [6.901, 5.231, 6.055], [5.632, 8.836, 9.759], [7.7, 9.375, 11.643], [11.065, 7.217, 7.573], [7.892, 1.338, 8.974], [0.181, 11.631, 10.884], [8.214, 11.548, 1.651], [4.684, 0.933, 4.585], [3.922, 10.634, 6.215], [7.371, 0.08, 4.007], [3.083, 6.066, 4.095], [9.116, 5.026, 10.859], [4.899, 7.868, 3.107], [6.517, 0.366, 6.509], [7.7, 1.99, 0.02], [2.523, 8.383, 1.871], [9.272, 1.322, 5.968], [7.822, 10.285, 8.961], [10.223, 9.356, 10.429], [1.47, 11.469, 8.013], [6.229, 11.549, 11.025], [11.568, 1.782, 4.17], [10.336, 11.126, 3.801], [1.818, 11.624, 4.903], [10.347, 0.23, 8.507], [3.743, 10.445, 3.182], [2.938, 1.527, 2.663]], "Si": [[9.135, 1.809, 3.38], [0.615, 2.019, 9.239], [11.505, 4.506, 0.342], [5.377, 2.794, 2.763], [6.64, 6.594, 8.149], [7.125, 7.204, 4.407], [1.662, 1.634, 0.355], [5.668, 2.125, 9.875], [4.332, 4.822, 6.096], [3.131, 10.455, 9.788], [6.025, 9.543, 7.349], [9.085, 11.623, 10.878], [11.273, 11.419, 6.175], [6.53, 9.774, 2.393], [10.049, 9.405, 7.939], [0.992, 9.457, 0.168], [9.208, 7.402, 0.28], [0.15, 4.489, 4.225], [7.812, 3.099, 7.095], [10.425, 8.83, 5.399]]}}, "run_times": ["tight r²SCAN relaxation in our DFT code, 6 runs (100 atoms): 41 to 60 s each on 16 vCPUs (AMD EPYC, Intel Xeon).", "r²SCAN relaxations in our DFT code at a strain of each sign, 31 runs (100 atoms): 60 to 228 s each on 16 vCPUs (AMD EPYC, Intel Xeon)."]}